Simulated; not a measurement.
{"formula": "C14H12N2O4SZn", "space_group": "P-1", "property": "electric field gradients and quadrupole couplings", "method": {"name": "r²SCAN+rVV10", "program": "dft", "known_error": "In our tests on 74 crystals, 83 quadrupole couplings of various elements lay typically 10% from the measured ones, and within 25% four times in five, though small ones can be far off."}, "notes": ["The gradients are for atoms at rest. Vzz is the tensor's principal value of largest size. A coupling is the size of eQVzz/h, for the isotope's tabulated quadrupole moment Q (Stone, IAEA, INDC(NDS)-0833, 2021). A site's number counts its element's sites in the structure's order.", "Our tests had no ²H, and no ¹⁴N in a molecule. Where water or a CH₃, NH₃ or NH₄ group turns, a measured coupling is an average, and can be far smaller.", "The remaining notes are on the crystal's structure and ground state.", "In a crystal of molecules, the gap in r²SCAN+rVV10 was typically 35 to 45% narrower than by G₀W₀ in our tests."], "caution": "Some of these results are doubtful; see the notes after them.", "values": {"sites": {"N1": {"Vzz_1e21_V_per_m2": -5.16, "asymmetry": 0.29, "Vzz_axis": "at 58° to its shortest bond (to C)", "isotope": "14N", "quadrupole_coupling_size_MHz": 2.55, "highest_NQR_line_MHz": 2.1}, "N2": {"Vzz_1e21_V_per_m2": -5.86, "asymmetry": 0.19, "Vzz_axis": "at 59° to its shortest bond (to C)", "isotope": "14N", "quadrupole_coupling_size_MHz": 2.89, "highest_NQR_line_MHz": 2.31}, "H1": {"Vzz_1e21_V_per_m2": 2.81, "asymmetry": 0.02, "isotope": "2H", "quadrupole_coupling_size_MHz": 0.194, "highest_NQR_line_MHz": 0.147}, "H2": {"Vzz_1e21_V_per_m2": 2.73, "asymmetry": 0.04, "isotope": "2H", "quadrupole_coupling_size_MHz": 0.189, "highest_NQR_line_MHz": 0.143}, "H3": {"Vzz_1e21_V_per_m2": 2.83, "asymmetry": 0.05, "isotope": "2H", "quadrupole_coupling_size_MHz": 0.196, "highest_NQR_line_MHz": 0.149}, "H4": {"Vzz_1e21_V_per_m2": 2.72, "asymmetry": 0.04, "isotope": "2H", "quadrupole_coupling_size_MHz": 0.188, "highest_NQR_line_MHz": 0.143}, "H5": {"Vzz_1e21_V_per_m2": 2.73, "asymmetry": 0.04, "isotope": "2H", "quadrupole_coupling_size_MHz": 0.189, "highest_NQR_line_MHz": 0.143}, "H6": {"Vzz_1e21_V_per_m2": 2.88, "asymmetry": 0.05, "isotope": "2H", "quadrupole_coupling_size_MHz": 0.199, "highest_NQR_line_MHz": 0.152}, "H7": {"Vzz_1e21_V_per_m2": 2.83, "asymmetry": 0.06, "isotope": "2H", "quadrupole_coupling_size_MHz": 0.196, "highest_NQR_line_MHz": 0.15}, "H8": {"Vzz_1e21_V_per_m2": 2.74, "asymmetry": 0.04, "isotope": "2H", "quadrupole_coupling_size_MHz": 0.19, "highest_NQR_line_MHz": 0.144}, "H9": {"Vzz_1e21_V_per_m2": 2.79, "asymmetry": 0.06, "isotope": "2H", "quadrupole_coupling_size_MHz": 0.193, "highest_NQR_line_MHz": 0.148}, "H10": {"Vzz_1e21_V_per_m2": 2.68, "asymmetry": 0.05, "isotope": "2H", "quadrupole_coupling_size_MHz": 0.185, "highest_NQR_line_MHz": 0.141}, "H11": {"Vzz_1e21_V_per_m2": 2.73, "asymmetry": 0.06, "isotope": "2H", "quadrupole_coupling_size_MHz": 0.189, "highest_NQR_line_MHz": 0.144}, "H12": {"Vzz_1e21_V_per_m2": 2.89, "asymmetry": 0.07, "isotope": "2H", "quadrupole_coupling_size_MHz": 0.2, "highest_NQR_line_MHz": 0.153}, "Zn": {"Vzz_1e21_V_per_m2": 3.98, "asymmetry": 0.85, "isotope": "67Zn", "quadrupole_coupling_size_MHz": 11.7, "highest_NQR_line_MHz": 3.18}, "C1": {"Vzz_1e21_V_per_m2": 3.93, "asymmetry": 0.15}, "C2": {"Vzz_1e21_V_per_m2": 2.98, "asymmetry": 0.25}, "C3": {"Vzz_1e21_V_per_m2": 3.46, "asymmetry": 0.7}, "C4": {"Vzz_1e21_V_per_m2": -2.28, "asymmetry": 0.79}, "C5": {"Vzz_1e21_V_per_m2": 2.77, "asymmetry": 0.15}, "C6": {"Vzz_1e21_V_per_m2": 1.05, "asymmetry": 0.1}, "C7": {"Vzz_1e21_V_per_m2": -2.23, "asymmetry": 0.88}, "C8": {"Vzz_1e21_V_per_m2": 3.11, "asymmetry": 0.41}, "C9": {"Vzz_1e21_V_per_m2": 1.07, "asymmetry": 0.38}, "C10": {"Vzz_1e21_V_per_m2": 3.52, "asymmetry": 0.64}, "C11": {"Vzz_1e21_V_per_m2": 2.77, "asymmetry": 0.13}, "C12": {"Vzz_1e21_V_per_m2": 3.09, "asymmetry": 0.4}, "C13": {"Vzz_1e21_V_per_m2": 2.79, "asymmetry": 0.25}, "C14": {"Vzz_1e21_V_per_m2": 4.21, "asymmetry": 0.18}, "O1": {"Vzz_1e21_V_per_m2": 14.0, "asymmetry": 0.39, "isotope": "17O", "quadrupole_coupling_size_MHz": 8.69, "highest_NQR_line_MHz": 2.54}, "O2": {"Vzz_1e21_V_per_m2": 12.8, "asymmetry": 0.08, "isotope": "17O", "quadrupole_coupling_size_MHz": 7.91, "highest_NQR_line_MHz": 2.37}, "O3": {"Vzz_1e21_V_per_m2": 14.2, "asymmetry": 0.24, "isotope": "17O", "quadrupole_coupling_size_MHz": 8.78, "highest_NQR_line_MHz": 2.6}, "O4": {"Vzz_1e21_V_per_m2": 12.8, "asymmetry": 0.07, "isotope": "17O", "quadrupole_coupling_size_MHz": 7.91, "highest_NQR_line_MHz": 2.37}, "S": {"Vzz_1e21_V_per_m2": -3.75, "asymmetry": 0.9, "isotope": "33S", "quadrupole_coupling_size_MHz": 6.3, "highest_NQR_line_MHz": 3.55}}}, "structure": {"cell": {"a": 8.391, "b": 8.63, "c": 10.336, "alpha": 114.26, "beta": 103.21, "gamma": 97.52}, "sites": [["N", "2i", 0.0334, 0.24, 0.3646], ["N", "2i", 0.2438, 0.4545, 0.312], ["H", "2i", 0.0374, 0.3326, 0.7641], ["H", "2i", 0.1255, 0.0994, 0.8162], ["H", "2i", 0.1675, 0.9202, 0.4543], ["H", "2i", 0.1902, 0.5107, 0.0616], ["H", "2i", 0.2777, 0.9781, 0.822], ["H", "2i", 0.2778, 0.1014, 0.7217], ["H", "2i", 0.2888, 0.5987, 0.866], ["H", "2i", 0.3238, 0.3683, 0.0621], ["H", "2i", 0.4098, 0.5901, 0.1028], ["H", "2i", 0.438, 0.1203, 0.3724], ["H", "2i", 0.4788, 0.7955, 0.8177], ["H", "2i", 0.4791, 0.196, 0.6388], ["Zn", "2i", 0.0717, 0.2203, 0.1739], ["C", "2i", 0.0389, 0.3075, 0.6526], ["C", "2i", 0.0763, 0.834, 0.4699], ["C", "2i", 0.0765, 0.8672, 0.6152], ["C", "2i", 0.1471, 0.3813, 0.484], ["C", "2i", 0.1573, 0.4203, 0.6325], ["C", "2i", 0.1967, 0.0203, 0.7507], ["C", "2i", 0.2583, 0.4961, 0.4561], ["C", "2i", 0.2818, 0.5699, 0.7523], ["C", "2i", 0.3154, 0.5043, 0.1167], ["C", "2i", 0.3372, 0.56, 0.2779], ["C", "2i", 0.375, 0.6471, 0.5765], ["C", "2i", 0.3868, 0.6798, 0.7258], ["C", "2i", 0.451, 0.7175, 0.3923], ["C", "2i", 0.4718, 0.7598, 0.5397], ["O", "2i", 0.0819, 0.7412, 0.9727], ["O", "2i", 0.1906, 0.9175, 0.2412], ["O", "2i", 0.1911, 0.0549, 0.0765], ["O", "2i", 0.3844, 0.8746, 0.0933], ["S", "2i", 0.2178, 0.8967, 0.1012]], "relaxed_in": "r²SCAN+rVV10", "starting_structure": "a measured one from the Crystallography Open Database"}, "ground_state": {"method": "r²SCAN+rVV10", "program": "dft", "energy_above_hull_meV_per_atom": 182, "magnetic_order": "none"}, "notes_on_the_results": {"notes": ["By Löwdin's projections, N1's p orbital along the axis of Vzz holds 1.57 electrons, and the two across it 1.23 each on average; N2's p orbital along the axis of Vzz holds 1.58 electrons, and the two across it 1.22 each on average. These counts move charge from anions to cations, so they compare only between sites with like neighbours, and to about 0.03 electron. In our tests such counts followed large changes of a gradient, but not always those of about 10%.", "Where the asymmetry is near 1, Vzz's sign and axis say little.", "The remaining notes are on the crystal's structure and ground state.", "Its volume ends 7% smaller than in the measured structure from which it began. The calculation leaves out thermal and zero-point expansion."]}, "run_times": {"this_property": ["r²SCAN+rVV10 single point with electric field gradients (68 atoms, 80 k-points): 50 s on 16 vCPUs (Intel Xeon).", "r²SCAN+rVV10 single point (68 atoms, 80 k-points): 67 s on 16 vCPUs (Intel Xeon).", "Together these used 31 vCPU-minutes."]}}